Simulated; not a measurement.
{"material": "amorphous Al₅₄B₂₆Si₂₀ oxynitride with 5% N", "family": "silicate glasses and oxynitrides", "design": {"base": "Al", "second": "Si", "second_percent": 20, "third": "B", "third_percent": 26, "fourth": null, "fourth_percent": 0, "nitrogen": 5}, "nominal_atomic_percent": {"Al": 21.09, "B": 10.15, "N": 3.05, "O": 57.9, "Si": 7.81}, "method": "One cell of this glass, which learned potentials quenched from the melt and DFT then relaxed. One cell's values scatter about the glass's. Springs kept the hot anions from pairing. So fast a quench leaves more disorder than a real glass has, and the composition may really crystallise or unmix. VASP then calculated the cells in r²SCAN+rVV10 at one k-point, without spin. A cell counts as relaxed if no force is over 0.15 eV/Å. A learned potential proposes how the ions follow a strain or a field, and directions in which it slides are pinned. That can leave one cell's modulus a fifth too high. The moduli are Voigt's averages, an upper bound. Neighbours are counted within 1.32 times the cation's usual distance to its three nearest anions, and their means are over the cations. The mean bond length averages each kind of bond's median. The formation energy is from the elements' crystals and molecules, whose runs had their own cutoff and k-meshes, with no correction. The electrons' responses are plain r²SCAN's. The spectrum is of independent electrons on a finer mesh, with the empty bands raised by HSE06's shift. Tauc's line is fitted where α is 30,000 to 200,000 per cm, and no gap is given where it ends well below the cells' lowest transitions. The index is at 633 nm, from ε∞ in a finite field, with that spectrum's dispersion.", "check_against_measurements": {"summary": "Against measurements on dense films and bulk glasses of oxides and oxynitrides, this method's mean error, and its root-mean-square error in a change, were: density 1% low and 5% (45 cases); Young's modulus 18% low and 21% (29 cases); index 1% high and 3% (34 cases); dielectric constant κ 3% low and 37% (76 cases); Tauc gap 13% low and 23% (31 cases, and 1 with no value). Over amorphous materials of all sorts, they were 1% high and 2% for 50 bond lengths, and 1% high and 13% for 53 coordination numbers. No formation energy or thermal conductivity was compared.", "properties": {"density": {"bar": "met", "least_change_taken_as_resolved": "12%"}, "Young's modulus": {"bar": "missed, with an error in a change of 21% (23% among films), against a bar of 11% and 64% for predicting no change", "least_change_taken_as_resolved": "26%"}, "refractive index": {"bar": "missed, with an error in a change of 4.1% among films, against a bar of 3.5% and 19% for predicting no change", "least_change_taken_as_resolved": "7%"}, "dielectric constant κ": {"bar": "missed, with an error in a change of 37% (45% among films), against a bar of 15% and 90% for predicting no change", "least_change_taken_as_resolved": "57%"}, "Tauc gap": {"bar": "missed, with an error in a change of 23%, against a bar of 9% and 39% for predicting no change", "least_change_taken_as_resolved": "26%"}, "mean bond length": {"bar": "missed, with an error in a change of 2.7% among films, against a bar of 2% and 22% for predicting no change", "least_change_taken_as_resolved": "4%"}, "mean coordination number": {"bar": "missed, with an error in a change of 13% (15% among films), against a bar of 10% and 69% for predicting no change", "least_change_taken_as_resolved": "17%"}}}, "atoms_in_the_cell": {"Al": 21, "B": 10, "N": 3, "O": 58, "Si": 8}, "density_g_per_cm3": 2.613, "youngs_modulus_gpa": 98.697, "mean_coordination": 4.0, "mean_bond_length_angstrom": 1.687, "formation_energy_ev_per_atom": -2.856, "static_dielectric_constant": 6.03, "refractive_index": 1.596, "tauc_gap_ev": 6.08, "bulk_modulus_gpa": 74.05, "shear_modulus_gpa": 38.618, "electronic_dielectric_constant": 2.512, "hse06_gap_between_levels_at_gamma_ev": 4.833, "failures": [], "structure_from_the_learned_potential": {"cubic_cell_side_angstrom": 10.615, "positions_angstrom": {"Al": [[9.25, 0.214, 0.803], [9.794, 5.902, 5.906], [3.581, 2.747, 10.35], [1.1, 9.542, 1.774], [6.99, 5.807, 7.43], [1.545, 3.806, 6.047], [3.342, 8.493, 4.854], [8.29, 0.609, 3.663], [0.652, 8.608, 9.849], [3.596, 1.582, 6.909], [9.415, 2.664, 5.401], [7.424, 9.556, 8.847], [4.371, 0.303, 9.245], [7.787, 3.003, 0.605], [3.076, 8.967, 7.903], [3.676, 0.252, 1.736], [4.371, 3.926, 7.864], [6.763, 2.812, 6.496], [2.489, 1.451, 3.722], [6.935, 6.781, 4.528], [4.921, 0.818, 4.661]], "B": [[7.892, 5.63, 1.856], [9.895, 2.503, 2.268], [4.657, 5.803, 10.034], [6.166, 9.466, 4.154], [0.641, 1.173, 7.012], [8.834, 2.81, 8.549], [1.179, 3.851, 3.059], [6.939, 0.791, 10.072], [4.966, 7.2, 6.483], [9.496, 6.76, 8.637]], "N": [[1.999, 0.291, 2.452], [4.362, 1.491, 2.991], [7.439, 5.551, 3.243]], "O": [[8.139, 6.193, 8.847], [4.273, 9.219, 1.466], [1.746, 9.151, 5.221], [7.917, 3.187, 9.431], [10.1, 6.478, 7.502], [5.197, 3.969, 3.752], [2.823, 7.251, 3.764], [8.323, 4.554, 1.17], [0.042, 9.918, 0.331], [1.891, 3.007, 10.095], [1.957, 8.402, 0.553], [10.207, 4.277, 5.419], [6.062, 4.258, 7.268], [9.698, 9.017, 5.331], [7.526, 3.278, 4.941], [0.464, 2.05, 5.977], [3.996, 4.882, 9.272], [8.671, 10.321, 2.304], [5.324, 6.766, 5.256], [3.793, 7.982, 6.566], [8.447, 2.702, 7.177], [4.322, 2.291, 8.696], [6.137, 0.193, 9.104], [4.372, 3.503, 1.112], [10.096, 2.441, 8.937], [7.96, 6.162, 5.936], [6.034, 5.728, 10.08], [6.769, 2.936, 2.361], [6.586, 1.675, 0.34], [0.279, 8.639, 2.972], [3.191, 0.978, 5.268], [8.198, 0.15, 9.981], [1.495, 8.687, 8.384], [9.877, 7.558, 9.645], [9.346, 2.153, 3.493], [8.08, 9.56, 7.288], [6.584, 0.186, 4.054], [1.083, 4.1, 7.745], [3.761, 0.976, 0.123], [6.925, 8.27, 9.804], [3.962, 9.075, 9.505], [6.998, 8.452, 4.07], [4.009, 6.772, 0.136], [1.372, 5.187, 2.978], [7.81, 6.809, 1.131], [2.199, 5.348, 5.539], [8.747, 0.797, 5.399], [5.483, 1.659, 6.178], [4.789, 9.528, 4.495], [0.312, 6.863, 4.783], [10.458, 0.107, 7.248], [5.689, 6.962, 7.594], [3.29, 3.313, 6.615], [3.747, 10.579, 7.629], [1.653, 1.512, 7.907], [1.803, 3.071, 4.01], [9.279, 2.011, 1.11], [0.353, 3.284, 2.129]], "Si": [[3.605, 8.322, 0.32], [0.416, 8.541, 4.542], [6.846, 4.027, 3.641], [1.808, 6.116, 4.23], [7.262, 6.789, 10.232], [9.227, 10.161, 6.357], [5.025, 2.933, 2.451], [1.041, 2.893, 8.764]]}}, "structure_relaxed_by_dft": {"cubic_cell_side_angstrom": 10.591, "positions_angstrom": {"Al": [[9.236, 0.219, 0.787], [9.775, 5.892, 5.885], [3.587, 2.784, 10.322], [1.087, 9.516, 1.768], [6.972, 5.784, 7.414], [1.549, 3.808, 6.028], [3.328, 8.513, 4.84], [8.272, 0.63, 3.64], [0.65, 8.582, 9.828], [3.558, 1.572, 6.896], [9.402, 2.662, 5.38], [7.383, 9.535, 8.83], [4.342, 0.322, 9.216], [7.767, 3.005, 0.597], [3.067, 8.939, 7.882], [3.665, 0.256, 1.725], [4.374, 3.897, 7.846], [6.758, 2.787, 6.485], [2.48, 1.449, 3.71], [6.93, 6.774, 4.515], [4.909, 0.823, 4.655]], "B": [[7.895, 5.621, 1.86], [9.876, 2.514, 2.251], [4.645, 5.754, 10.052], [6.16, 9.458, 4.131], [0.642, 1.163, 6.987], [8.82, 2.789, 8.526], [1.187, 3.861, 3.041], [6.908, 0.794, 10.053], [4.941, 7.161, 6.463], [9.473, 6.737, 8.621]], "N": [[1.993, 0.283, 2.448], [4.348, 1.49, 2.986], [7.447, 5.539, 3.245]], "O": [[8.109, 6.171, 8.833], [4.271, 9.197, 1.467], [1.724, 9.148, 5.209], [7.892, 3.169, 9.4], [10.073, 6.448, 7.485], [5.195, 3.965, 3.763], [2.829, 7.264, 3.751], [8.321, 4.547, 1.162], [0.047, 9.899, 0.317], [1.886, 2.991, 10.082], [1.948, 8.379, 0.557], [10.2, 4.273, 5.396], [6.059, 4.229, 7.261], [9.658, 8.977, 5.327], [7.52, 3.265, 4.938], [0.471, 2.041, 5.951], [4.008, 4.782, 9.311], [8.667, 10.304, 2.295], [5.323, 6.732, 5.239], [3.786, 7.975, 6.537], [8.444, 2.679, 7.15], [4.307, 2.26, 8.665], [6.106, 0.195, 9.083], [4.359, 3.521, 1.128], [10.079, 2.417, 8.921], [7.942, 6.15, 5.929], [6.021, 5.701, 10.111], [6.762, 2.935, 2.357], [6.561, 1.682, 0.345], [0.258, 8.61, 2.957], [3.179, 0.976, 5.254], [8.168, 0.146, 9.959], [1.486, 8.662, 8.364], [9.847, 7.539, 9.631], [9.327, 2.17, 3.48], [8.03, 9.546, 7.266], [6.571, 0.209, 4.024], [1.073, 4.092, 7.726], [3.748, 0.995, 0.125], [6.882, 8.244, 9.78], [3.949, 9.055, 9.483], [6.989, 8.441, 4.053], [3.973, 6.739, 0.128], [1.386, 5.198, 2.965], [7.809, 6.808, 1.139], [2.222, 5.348, 5.527], [8.738, 0.794, 5.371], [5.476, 1.644, 6.166], [4.782, 9.521, 4.483], [0.32, 6.846, 4.777], [10.422, 0.105, 7.233], [5.633, 6.894, 7.594], [3.284, 3.312, 6.6], [3.732, 10.544, 7.601], [1.663, 1.506, 7.882], [1.808, 3.074, 3.99], [9.261, 2.011, 1.095], [0.352, 3.303, 2.112]], "Si": [[3.598, 8.297, 0.321], [0.401, 8.521, 4.529], [6.844, 4.023, 3.64], [1.822, 6.121, 4.222], [7.246, 6.771, 10.222], [9.192, 10.133, 6.339], [5.012, 2.932, 2.458], [1.041, 2.888, 8.75]]}}, "run_times": ["melt and quench on the learned potential PET-MAD-S 1.6 (with VASP's single points, to correct its pressure), 6 runs (97 to 100 atoms): 4,917 to 8,740 s each on 4 vCPUs (AMD EPYC, Intel Xeon).", "r²SCAN+rVV10 relaxation in VASP, 6 runs (97 to 100 atoms): 193 to 576 s each on 16 vCPUs (AMD EPYC, Intel Xeon).", "r²SCAN response to a field in VASP, 4 runs (97 to 100 atoms): 395 to 1,052 s each on 16 vCPUs (AMD EPYC, Intel Xeon).", "r²SCAN+rVV10 force constants in VASP, 4 runs (97 to 100 atoms): 338 to 658 s each on 16 vCPUs (AMD EPYC, Intel Xeon).", "r²SCAN+rVV10 elastic constants in VASP, 6 runs (97 to 100 atoms): 496 to 932 s each on 16 vCPUs (AMD EPYC, Intel Xeon).", "HSE06 levels in VASP, 4 runs (97 to 100 atoms): 110 to 151 s each on 16 vCPUs (AMD EPYC, Intel Xeon).", "r²SCAN optical spectrum in VASP, 4 runs (97 to 100 atoms): 347 to 833 s each on 16 vCPUs (AMD EPYC, Intel Xeon)."]}